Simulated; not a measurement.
{"material": "amorphous SiO₂/largely crystalline HfO₂ with an oxide layer of 75% Ho and 25% Gd", "family": "dipole layers between amorphous silica and largely crystalline hafnia", "design": {"dopant": "Ho", "codopant": "Gd", "share": 25}, "added_cations_1e14_per_cm2": {"Gd": 1.81, "Ho": 5.44}, "method": "Learned potentials made this structure. NEP89 quenched the two films, and PET-MAD relaxed them, and then, with every mass set to 25 u, melted the middle of the stack at 5000 K, held it at 3200 K for 4.5 ps, cooled it to 1400 K in 9 ps and then to 100 K, and relaxed it. r²SCAN in VASP at 420 eV (PAW, Γ point, dipole correction) then relaxed it for up to 12 steps, towards 0.12 eV/Å. Atoms tagged 0 stayed where the potentials put them, and those tagged 2 moved as one body. A threshold shift is the vacuum step of a blank, which is the same stack with a layer of HfO₂, less this stack's. The learned potential is poor for open 4f shells, so it melted Y in place of Gd, and only the DFT relaxation tells the two apart. There Gd is trivalent, with its 4f electrons held in the core, so their levels are left out of the gap. The learned potential is poor for open 4f shells, so it melted Y in place of Ho, and only the DFT relaxation tells the two apart. There Ho is trivalent, with its 4f electrons held in the core, so their levels are left out of the gap. Our DFT code has no PAW file of Eu, Gd or Yb with 4f in the core, so VASP calculated these cells. The undoped ones are our DFT code's.", "check_against_measurements": "This method missed its check: for six elements, differences between mean shifts were 0.32 V off, where 0.25 was allowed and predicting no change gives 0.44. That supports a large change's direction, and not its size. The other quantities are unchecked. Measured with Gd alone, in other stacks: about −0.35 V from a cap of unknown dose, though +0.11 V without the gate's silicon overlayer (Caraveo-Frescas et al., Applied Physics Letters, 2012). No measured shift was compared for Ho.", "limits": "There is no silicon channel, gate metal or fixed charge, and the layer was put at the interface by hand. The potentials have no explicit long-range electrostatics. PET-MAD's energies favour large dipoles more than r²SCAN's do, so it probably exaggerates differences between layers. The slab's free faces can set its gap. The melt's height is fixed by an assumed volume for each oxide, which the added thickness mostly repeats.", "note": "This is one small glass. Its step scatters from glass to glass by 0.6 to 1.2 V, depending on the layer, so only the mean of many is a prediction. A state's shares are of its weight inside VASP's PAW spheres, and another division would give other shares.", "caution": "Some of these results are doubtful; see the notes after them.", "zero_of_the_shifts": "The blank only adds HfO₂ to HfO₂, which should shift nothing, yet its vacuum step lies 0.26 ± 0.05 V from that of the stack with no layer, for an unknown cause. So the zero of these shifts is unsure by about that much, and those from the blank were mostly more negative than the measured ones. This layer's mean shift is negative from the blank and positive from the stack with no layer, so the calculation doesn't show which way it moves a threshold.", "threshold_shift_of_all_cells_V": {"mean": -0.245, "standard_error": 0.076, "cells": 127, "mean_from_the_stack_with_no_layer": 0.015}, "r2SCAN": {"vacuum_step_hafnia_less_silica_eV": -1.598, "slab_gap_eV": 4.216, "highest_filled_state_shares": {"Si": 0.01, "O": 0.87, "Hf": 0.0, "Ho": 0.12, "Gd": 0.0}, "lowest_empty_state_shares": {"Si": 0.0, "O": 0.16, "Hf": 0.83, "Ho": 0.02, "Gd": 0.0}, "threshold_shift_V": 0.118, "largest_force_left_eV_per_angstrom": 0.187, "dopants": {"Gd": {"effective_coordination_number": 5.11, "oxygen_bond_angstrom": 2.268, "share_of_its_oxygens_on_Si": 0.67, "share_of_its_oxygens_on_Hf": 0.67}, "Ho": {"effective_coordination_number": 5.04, "oxygen_bond_angstrom": 2.238, "share_of_its_oxygens_on_Si": 0.63, "share_of_its_oxygens_on_Hf": 0.48}}, "Si_O_Si_bridges": 35, "oxygens_on_one_Si": 26, "O_O_bonds": 0}, "structure_from_the_learned_potentials": {"cell_angstrom": [10.5, 10.5, 29.0], "elements": "Si O Si O O O O O O Si O O Si O O O Si O O O Si O O O Si O O O O O Si O Si Si Si Si Si Si O O O O O Si Si O O O Si O O Si O Si Si O O Si O Si O O O O Si O O O O O Si O O Hf O O O O O O O O Hf Hf O Hf O O Hf O O O O O O O O O Hf Hf Hf Hf Hf Hf Hf O Hf O O O O O Hf Hf Hf Hf O O O Hf O O O Hf O O O Hf O O O O O Hf Hf O O O O Hf O Hf O O O Ho O O O O Ho Ho Gd O O Ho Ho O O Gd O O Ho O", "tags": "00101001100001000111111100000101000011100011011011010110011001000110111021122122111211212121211222121211122111121121221122221122221212211212122111111111111111111111", "positions_angstrom": [[4.132, 8.754, 5.861], [2.688, 8.373, 5.159], [1.447, 7.492, 17.642], [7.721, 10.191, 6.222], [0.874, 8.568, 14.026], [3.812, 10.216, 6.469], [1.936, 1.716, 5.98], [3.031, 1.77, 10.939], [2.925, 9.008, 12.369], [5.612, 3.394, 6.573], [0.353, 2.418, 8.069], [10.269, 0.332, 6.576], [8.254, 7.881, 8.397], [7.244, 3.142, 10.375], [8.756, 3.938, 7.832], [3.432, 5.638, 8.279], [9.342, 2.672, 8.663], [2.554, 0.129, 14.376], [5.709, 6.697, 14.537], [4.841, 3.875, 10.743], [2.076, 4.874, 13.772], [3.143, 3.788, 13.154], [8.991, 2.926, 12.722], [0.975, 3.234, 12.012], [0.407, 1.832, 6.531], [3.043, 1.366, 8.249], [9.001, 9.326, 8.379], [4.945, 4.82, 6.15], [0.233, 7.231, 5.481], [0.633, 8.115, 11.175], [9.237, 6.753, 5.919], [1.458, 5.972, 9.857], [8.638, 3.799, 6.205], [2.546, 6.866, 8.904], [3.883, 5.871, 6.724], [1.753, 7.31, 6.007], [0.729, 6.551, 11.267], [8.909, 0.726, 15.751], [5.308, 1.445, 9.673], [9.83, 2.774, 5.704], [2.514, 5.866, 5.829], [5.71, 3.415, 8.177], [9.709, 3.053, 10.158], [2.396, 9.065, 13.904], [7.04, 8.724, 6.003], [5.331, 8.342, 11.8], [3.351, 8.328, 15.0], [8.46, 1.379, 8.185], [5.805, 3.002, 9.732], [10.282, 0.892, 11.566], [4.424, 7.41, 6.749], [8.321, 6.845, 11.325], [5.634, 8.903, 5.199], [3.936, 8.694, 11.11], [10.131, 2.475, 11.602], [9.16, 6.843, 7.542], [8.917, 5.226, 5.492], [3.764, 0.993, 9.71], [7.965, 7.212, 9.801], [3.354, 1.25, 6.68], [6.888, 8.104, 7.525], [9.705, 5.976, 11.434], [7.098, 3.296, 5.908], [4.581, 2.198, 6.169], [8.854, 0.055, 7.335], [6.341, 9.869, 14.043], [9.883, 2.009, 15.848], [1.863, 7.658, 7.626], [7.142, 6.102, 12.124], [3.42, 7.536, 10.07], [6.202, 0.946, 14.424], [8.114, 7.74, 5.256], [9.098, 1.67, 23.786], [2.497, 3.402, 19.306], [8.381, 5.237, 20.172], [6.288, 1.667, 23.837], [9.098, 5.172, 23.784], [1.703, 5.81, 12.414], [1.358, 3.419, 22.025], [3.854, 8.668, 23.788], [0.832, 6.787, 16.303], [3.006, 7.034, 17.783], [0.651, 4.861, 17.094], [10.393, 10.417, 23.413], [5.849, 1.896, 13.131], [4.265, 6.659, 15.869], [3.849, 1.675, 23.782], [5.516, 6.243, 19.256], [7.726, 1.669, 22.314], [8.217, 7.556, 14.802], [3.89, 6.918, 21.828], [2.399, 1.536, 20.188], [9.104, 8.67, 23.787], [2.938, 5.663, 14.863], [0.282, 3.87, 18.909], [3.846, 5.172, 23.788], [6.288, 5.168, 23.838], [3.883, 3.426, 21.828], [6.646, 8.011, 13.342], [5.143, 6.919, 23.413], [6.4, 8.284, 18.544], [2.477, 5.17, 22.312], [5.761, 4.37, 18.522], [9.258, 7.111, 19.67], [3.72, 7.084, 19.785], [6.609, 3.419, 22.024], [10.395, 6.919, 23.409], [7.498, 1.423, 15.288], [4.85, 1.158, 15.305], [7.931, 1.652, 20.202], [10.192, 8.996, 19.574], [9.135, 3.418, 21.83], [9.415, 3.506, 14.645], [8.984, 3.359, 19.648], [7.725, 5.169, 22.313], [1.411, 10.259, 19.307], [9.138, 10.417, 21.829], [1.039, 5.17, 23.835], [7.82, 8.558, 20.161], [8.693, 10.44, 19.308], [1.038, 1.668, 23.841], [6.295, 8.67, 23.839], [6.612, 10.418, 22.021], [5.138, 3.419, 23.411], [4.507, 2.923, 19.018], [4.923, 8.714, 19.806], [6.614, 6.92, 22.027], [5.146, 10.417, 23.412], [1.362, 10.419, 22.025], [3.888, 10.416, 21.83], [9.336, 4.691, 16.379], [9.138, 6.92, 21.827], [0.781, 4.371, 14.652], [2.481, 8.67, 22.313], [2.474, 1.67, 22.314], [5.289, 8.275, 16.875], [2.774, 5.206, 20.139], [1.364, 6.921, 22.019], [7.513, 3.591, 18.309], [10.389, 3.418, 23.414], [3.237, 0.106, 18.276], [7.73, 8.669, 22.314], [1.045, 8.668, 23.836], [2.355, 8.612, 20.186], [8.335, 8.29, 12.114], [3.587, 1.683, 13.173], [8.145, 7.196, 17.935], [6.633, 10.29, 18.606], [1.236, 9.077, 17.463], [9.402, 10.255, 14.549], [6.847, 3.857, 12.347], [4.777, 0.496, 19.746], [3.89, 10.042, 16.312], [2.349, 3.883, 17.41], [7.626, 4.316, 14.431], [10.1, 9.547, 12.443], [7.469, 5.857, 15.908], [0.535, 6.565, 18.674], [10.35, 1.072, 19.167], [9.869, 8.495, 15.755], [3.816, 9.937, 10.083], [5.438, 5.174, 16.761], [2.633, 3.996, 10.878], [8.913, 10.268, 17.085]]}, "structure_after_r2SCAN": {"cell_angstrom": [10.5, 10.5, 29.0], "elements": "Si O Si O O O O O O Si O O Si O O O Si O O O Si O O O Si O O O O O Si O Si Si Si Si Si Si O O O O O Si Si O O O Si O O Si O Si Si O O Si O Si O O O O Si O O O O O Si O O Hf O O O O O O O O Hf Hf O Hf O O Hf O O O O O O O O O Hf Hf Hf Hf Hf Hf Hf O Hf O O O O O Hf Hf Hf Hf O O O Hf O O O Hf O O O Hf O O O O O Hf Hf O O O O Hf O Hf O O O Ho O O O O Ho Ho Gd O O Ho Ho O O Gd O O Ho O", "tags": "00101001100001000111111100000101000011100011011011010110011001000110111021122122111211212121211222121211122111121121221122221122221212211212122111111111111111111111", "positions_angstrom": [[4.132, 8.754, 5.861], [2.688, 8.373, 5.159], [1.28, 8.047, 17.524], [7.721, 10.191, 6.222], [0.624, 8.726, 13.901], [3.812, 10.216, 6.469], [1.936, 1.716, 5.98], [2.963, 1.904, 10.884], [2.767, 9.034, 12.308], [5.612, 3.394, 6.573], [0.353, 2.418, 8.069], [10.269, 0.332, 6.576], [8.254, 7.881, 8.397], [7.209, 3.164, 10.392], [8.756, 3.938, 7.832], [3.432, 5.638, 8.279], [9.342, 2.672, 8.663], [2.229, 0.321, 14.16], [5.546, 6.898, 14.501], [4.791, 3.947, 10.682], [2.097, 5.12, 13.736], [3.151, 4.041, 13.107], [8.94, 3.152, 12.629], [0.994, 3.258, 12.052], [0.407, 1.832, 6.531], [3.043, 1.366, 8.249], [9.001, 9.326, 8.379], [4.945, 4.82, 6.15], [0.233, 7.231, 5.481], [0.489, 8.22, 11.066], [9.237, 6.753, 5.919], [1.415, 6.018, 9.852], [8.638, 3.799, 6.205], [2.546, 6.866, 8.904], [3.883, 5.871, 6.724], [1.753, 7.31, 6.007], [0.645, 6.664, 11.224], [8.654, 1.011, 15.543], [5.266, 1.475, 9.712], [9.83, 2.774, 5.704], [2.514, 5.866, 5.829], [5.71, 3.415, 8.177], [9.735, 3.17, 10.121], [2.145, 9.225, 13.788], [7.04, 8.724, 6.003], [5.211, 8.405, 11.764], [3.095, 8.572, 14.93], [8.46, 1.379, 8.185], [5.777, 3.025, 9.73], [10.144, 1.012, 11.544], [4.424, 7.41, 6.749], [8.228, 6.876, 11.324], [5.634, 8.903, 5.199], [3.818, 8.756, 11.089], [10.097, 2.598, 11.581], [9.16, 6.843, 7.542], [8.917, 5.226, 5.492], [3.714, 1.058, 9.716], [7.94, 7.178, 9.775], [3.354, 1.25, 6.68], [6.888, 8.104, 7.525], [9.646, 6.056, 11.495], [7.098, 3.296, 5.908], [4.581, 2.198, 6.169], [8.854, 0.055, 7.335], [6.17, 10.003, 13.912], [9.637, 2.295, 15.599], [1.863, 7.658, 7.626], [7.035, 6.148, 12.106], [3.389, 7.566, 10.056], [5.953, 1.074, 14.257], [8.114, 7.74, 5.256], [8.867, 2.361, 23.532], [2.494, 4.07, 19.151], [8.003, 5.842, 19.913], [6.058, 2.358, 23.583], [8.868, 5.863, 23.53], [1.651, 5.98, 12.374], [1.128, 4.109, 21.771], [3.624, 9.359, 23.534], [0.725, 7.249, 16.208], [2.84, 7.585, 17.646], [0.656, 5.301, 16.778], [10.162, 11.108, 23.159], [5.627, 2.02, 12.957], [4.148, 7.04, 15.833], [3.618, 2.366, 23.528], [5.392, 6.986, 19.137], [7.496, 2.36, 22.06], [8.023, 7.652, 14.696], [3.66, 7.608, 21.574], [2.158, 2.242, 19.974], [8.874, 9.361, 23.533], [2.858, 5.946, 14.864], [0.178, 4.509, 18.656], [3.616, 5.863, 23.534], [6.057, 5.859, 23.584], [3.653, 4.116, 21.574], [6.517, 8.15, 13.276], [4.912, 7.61, 23.159], [6.236, 8.929, 18.293], [2.247, 5.861, 22.058], [5.853, 5.056, 18.656], [9.06, 7.784, 19.454], [3.576, 7.771, 19.575], [6.378, 4.11, 21.77], [10.165, 7.61, 23.155], [7.187, 1.596, 15.166], [4.549, 1.31, 15.058], [7.717, 2.357, 19.953], [9.982, 9.677, 19.375], [8.904, 4.108, 21.576], [9.368, 3.838, 14.474], [8.888, 3.97, 19.379], [7.495, 5.86, 22.059], [1.201, 10.933, 19.107], [8.907, 11.108, 21.575], [0.809, 5.86, 23.581], [7.612, 9.223, 19.929], [8.478, 11.093, 19.089], [0.808, 2.359, 23.587], [6.065, 9.361, 23.585], [6.382, 11.109, 21.767], [4.908, 4.11, 23.157], [4.518, 3.632, 18.988], [4.733, 9.419, 19.521], [6.383, 7.611, 21.773], [4.915, 11.108, 23.158], [1.132, 11.11, 21.771], [3.658, 11.106, 21.576], [9.329, 5.132, 16.106], [8.908, 7.611, 21.573], [0.811, 4.583, 14.615], [2.251, 9.361, 22.06], [2.244, 2.36, 22.06], [5.069, 8.78, 16.696], [2.598, 5.91, 19.932], [1.134, 7.612, 21.765], [7.514, 4.268, 17.949], [10.158, 4.108, 23.16], [3.016, 0.804, 18.142], [7.5, 9.36, 22.061], [0.815, 9.358, 23.582], [2.175, 9.299, 19.963], [8.189, 8.366, 12.03], [3.345, 1.884, 13.106], [7.995, 7.81, 17.719], [6.451, 10.943, 18.382], [1.152, 9.641, 17.282], [9.134, 10.466, 14.402], [6.719, 3.929, 12.305], [4.636, 1.14, 19.511], [3.449, 10.38, 16.224], [2.362, 4.413, 17.261], [7.495, 4.429, 14.364], [9.906, 9.646, 12.325], [7.293, 5.94, 15.819], [0.332, 7.272, 18.604], [10.11, 1.757, 18.922], [9.516, 8.737, 15.716], [3.691, 10.006, 10.087], [5.32, 5.676, 16.886], [2.615, 4.122, 10.859], [8.707, 10.667, 16.949]]}, "notes_on_the_results": {"known_limit": "Where our DFT code holds a lanthanide's 4f shell in the core, it uses pslibrary's PAW files with an added f projector. That projector was set by agreement with VASP, so a repeat in VASP isn't wholly independent. "}, "run_times": ["melt and quench of 2 cells with the learned potential PET-MAD, 64 runs (164 atoms): 2,476 to 5,236 s each on 4 vCPUs (AMD EPYC, Intel Xeon).", "r²SCAN relaxation in VASP, 128 runs (164 atoms): 1,748 to 6,874 s each on 16 vCPUs (AMD EPYC, Intel Xeon).", "HSE06 single point in VASP, 4 runs (164 atoms): 1,313 to 2,103 s each on 16 vCPUs (AMD EPYC, Intel Xeon)."]}